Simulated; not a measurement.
{"formula": "CuFeS2", "space_group": "I-42d", "property": "surface energy and band edges", "of": {"face": "(1 0 1)", "termination": "half a plane of S, with Fe at 0.59 Å, S at 1.15 Å and Cu at 1.76 Å beneath it as cut"}, "method": {"name": "r²SCAN on a slab, with HSE06 for the band edges that are marked so", "program": "dft", "known_error": "Magnets with a gap are untested, and on ten faces of other crystals ionisation energies were on average 0.8 eV too low in r²SCAN and 0.4 eV off in HSE06, and up to 1.7 and 1.1 too low."}, "notes": ["The slab was started in the crystal's magnetic order, and no other was tried at the face.", "The band edges are the crystal's own, and leave out the face's states in the gap.", "The moments are sizes, for each element's outermost atoms, however deep those lie. Each is within a sphere whose radius is about 0.4 of its atom's shortest bond, so a change in that bond at the face changes the value by that alone.", "The cut leaves half of one plane on each side, and a face that ends in a whole plane can have very different values.", "The cut breaks 9.8 Fe–S (2.26 Å) and 3.3 Cu–S (2.28 Å) bonds per nm², for the two new faces together.", "The slab's atoms weren't shaken in DFT, so any distortion that orders the orbitals at the face may have been missed. In our tests with a U on six faces whose ions have a choice of orbitals, shaking lowered two surface energies, by 12 and 23%.", "The slab is bare and stoichiometric. A learned potential (PET-OMat) chose its cut and starting positions, from which r²SCAN relaxed it, with its middle held. A reconstruction may have been missed.", "The remaining notes are on the crystal's structure and ground state.", "r²SCAN's large moments can open a gap in a chalcogenide or pnictide of Fe, Co or Ni that is really a metal, as FeSe is, though a real gap may also be over twice as wide.", "r²SCAN can choose the wrong magnetic order, or give one to a crystal that really has none."], "caution": "Some of these results are doubtful; see the notes after them.", "structure": {"cell": {"a": 5.262, "c": 10.398}, "sites": [["Cu", "4a", 0, 0, 0], ["Fe", "4b", 0, 0, 0.5], ["S", "8d", 0.2548, 0.25, 0.125]], "relaxed_in": "r²SCAN", "starting_structure": "a measured one from the Crystallography Open Database", "slab": {"atoms": 80, "thickness_A": 23.5, "surface_cell": {"a": 5.26, "b": 11.65, "gamma": 90.0}}}, "values": {"surface_energy_J_per_m2": 0.95, "ionisation_energy_eV": 6.33, "electron_affinity_eV": 5.85, "ionisation_energy_hse06_eV": 6.79, "electron_affinity_hse06_eV": 5.21, "gap_at_face_eV": 0.35, "filled_surface_states_above_valence_top_eV": 0.12, "tensile_surface_stress_averaged_over_directions_N_per_m": -0.2, "outer_atoms_move_out_from_slab_middle_A": {"S": 0.15}, "moment_within_spheres_of_topmost_atoms_μB": {"Fe": 3.12}, "their_moment_within_spheres_in_the_crystal_μB": {"Fe": 3.36}}, "ground_state": {"method": "r²SCAN", "program": "dft", "energy_above_hull_meV_per_atom": 0, "magnetic_order": "antiferromagnetic"}, "notes_on_the_results": {"notes": ["Relaxing forms new Fe–S bonds of 2.31 Å in place of severed ones.", "It moves Fe atoms by up to 2.6 Å, so the values are of a face that has rearranged, and may no longer end as it was cut.", "Another cut of this face gives 0.66 J/m², as the mean of its two sides."]}, "run_times": {"this_property": ["The learned potential PET-OMat, first guess at the structure, which DFT may not use (8 atoms): 9 s on 4 vCPUs (Intel Xeon).", "The learned potential PET-OMat, screening and relaxations of candidate slabs, 5 runs (at most 96 atoms): from 28 s (1 face) to 4.3 min (13 faces) on 16 vCPUs (AMD EPYC), summing to 7.5 min.", "r²SCAN single point, 20 runs (spin-polarised): from 17 s (24 atoms, 12 k-points, cell with vacuum) to 6.5 min (48 atoms, 72 k-points, cell with vacuum) on 16 vCPUs (AMD EPYC), summing to 38 min.", "r²SCAN single point, 4 runs (8 atoms, spin-polarised): from 33 s (250 k-points) to 64 s (240 k-points) on 4 vCPUs (AMD EPYC), summing to 3.7 min.", "r²SCAN relaxation in a fixed cell, 9 runs (spin-polarised, cell with vacuum): from 34 s (24 atoms, 20 k-points, 5 steps) to 4.2 min (80 atoms, 10 k-points, 6 steps) on 16 vCPUs (AMD EPYC), summing to 17 min.", "HSE06 single point with band energies (8 atoms, 4×4×4 k-mesh, bands at 1 k-point, spin-polarised): 40 s on 16 vCPUs (AMD EPYC).", "r²SCAN single point with band energies, 2 runs (8 atoms, bands at 1 k-point, spin-polarised): 17 s (4×4×4 k-mesh) and 28 s (128 k-points) on 4 vCPUs (AMD EPYC).", "r²SCAN single point with band energies, 3 runs (spin-polarised, cell with vacuum): from 2.0 min (40 atoms, 25 k-points, bands at 20 k-points) to 6.8 min (80 atoms, 18 k-points, bands at 22 k-points) on 16 vCPUs (AMD EPYC), summing to 11 min.", "HSE06 single point, 4 runs (spin-polarised, cell with vacuum): from 1.7 min (24 atoms, 9 k-points) to 9.6 min (48 atoms, 8 k-points) on 16 vCPUs (AMD EPYC), summing to 21 min.", "Together these used 26 vCPU-hours.", "These runs were for 5 cuts of its faces together."]}}